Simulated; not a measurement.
{"series": "Permittivity and gap: perovskite SrHfO₃ with 2 M for Hf and 1 O vacancy in 8 formula units, in the lowest arrangement found, stress-free", "what_changes": "M", "about": "These values are gathered from the members' own records, and the series may have further members that aren't given here. A pair of members is compared in the methods that have both. The methods disagree on it if two put it in opposite orders, each by more than any stated margin, and it's otherwise too close to tell if one is within that margin. Signs are counted likewise. A percentage is null where the mean size is within the margin. Agreement between methods doesn't show that they're right.", "quantities": [{"quantity": "1000 over the mean static permittivity", "methods_and_checks": ["DFT in VASP at 0 K, in small ordered cells, from structures that the learned potential PET-MAD proposed. Each functional has its own relaxations. A ferroelectric cell's permittivity is that of one frozen domain. So a dopant or strain that makes it more polar can lower it here, and yet raise it at room temperature, by bringing the Curie point nearer. No such permittivity has a check against measurements. Of the checks against measurements that bear on such cells, r²SCAN+rVV10 passed 2 and missed 1, as the members' records say. It missed the check of changes with doping and alloying. A doped cell is one arrangement in one shape of cell, either of which can decide the sign of a change."], "members": [{"member": "Al", "note": "As the cell repeats, its added Al atoms form endless rows of sites under 4 Å apart.", "r²SCAN+rVV10": 40.2, "PBEsol": 36.0, "LDA": 38.2}, {"member": "Er", "note": "As the cell repeats, its added Er atoms form endless rows of sites under 4 Å apart. By formal charges, its ions' shifts give a polarisation in µC/cm² of 3 in r²SCAN+rVV10, 3.3 in PBEsol and 3.3 in the LDA.", "r²SCAN+rVV10": 38.7, "PBEsol": 35.3, "LDA": 37.9}, {"member": "Ga", "note": "As the cell repeats, its added Ga atoms form endless rows of sites under 4 Å apart. By formal charges, its ions' shifts give a polarisation in µC/cm² of 0.9 in r²SCAN+rVV10, 1.2 in PBEsol and 1.1 in the LDA. Its own record lists a doubt.", "r²SCAN+rVV10": 37.7, "PBEsol": 32.1, "LDA": 33.6}, {"member": "In", "note": "As the cell repeats, its added In atoms form endless rows of sites under 4 Å apart. By formal charges, its ions' shifts give a polarisation in µC/cm² of 2.8 in r²SCAN+rVV10, 3 in PBEsol and 3 in the LDA.", "r²SCAN+rVV10": 42.4, "PBEsol": 39.4, "LDA": 42.5}, {"member": "Sc", "note": "As the cell repeats, its added Sc atoms form endless rows of sites under 4 Å apart. By formal charges, its ions' shifts give a polarisation in µC/cm² of 2.1 in r²SCAN+rVV10, 2.3 in PBEsol and 2.4 in the LDA.", "r²SCAN+rVV10": 39.5, "PBEsol": 36.8, "LDA": 39.8}, {"member": "Y", "note": "As the cell repeats, its added Y atoms form endless rows of sites under 4 Å apart. By formal charges, its ions' shifts give a polarisation in µC/cm² of 3.4 in r²SCAN+rVV10, 3.5 in PBEsol and 3.6 in the LDA.", "r²SCAN+rVV10": 37.3, "PBEsol": 34.1, "LDA": 36.5}], "agreement": {"margin": 0.5, "all methods": {"on_each_member's_sign": {"agree": 6, "disagree": 0}, "on_each_pair's_order": {"agree": 12, "disagree": 1, "too_close_to_tell": 2}}, "PBEsol against r²SCAN+rVV10": {"on_each_member's_sign": {"agree": 6, "disagree": 0}, "on_each_pair's_order": {"agree": 13, "disagree": 1, "too_close_to_tell": 1}, "mean_difference": -3.68, "mean_absolute_difference_as_percent_of_the_mean_size": 9.4, "mean_absolute_difference_in_changes_between_members_as_percent_of_their_mean_size": 54.1}, "LDA against r²SCAN+rVV10": {"on_each_member's_sign": {"agree": 6, "disagree": 0}, "on_each_pair's_order": {"agree": 12, "disagree": 1, "too_close_to_tell": 2}, "mean_difference": -1.22, "mean_absolute_difference_as_percent_of_the_mean_size": 3.4, "mean_absolute_difference_in_changes_between_members_as_percent_of_their_mean_size": 83.7}}}, {"quantity": "the permittivity between fields of ±1 MV/cm along the most polarisable axis", "methods_and_checks": ["DFT in VASP at 0 K, in small ordered cells, from structures that the learned potential PET-MAD proposed. Each functional has its own relaxations. For such cells it has no check against measurements. A doped cell is one arrangement in one shape of cell, either of which can decide the sign of a change."], "members": [{"member": "Al", "note": "As the cell repeats, its added Al atoms form endless rows of sites under 4 Å apart.", "r²SCAN+rVV10": 27.6, "PBEsol": 31.0, "LDA": 28.8}, {"member": "Er", "note": "As the cell repeats, its added Er atoms form endless rows of sites under 4 Å apart.", "r²SCAN+rVV10": 29.3, "PBEsol": 33.3, "LDA": 30.8}, {"member": "Ga", "note": "As the cell repeats, its added Ga atoms form endless rows of sites under 4 Å apart. Its own record lists a doubt.", "r²SCAN+rVV10": 25.8, "PBEsol": 30.7, "LDA": 29.0}, {"member": "In", "note": "As the cell repeats, its added In atoms form endless rows of sites under 4 Å apart.", "r²SCAN+rVV10": 25.2, "PBEsol": 28.0, "LDA": 25.8}, {"member": "Sc", "note": "As the cell repeats, its added Sc atoms form endless rows of sites under 4 Å apart.", "r²SCAN+rVV10": 26.6, "PBEsol": 29.1, "LDA": 26.8}, {"member": "Y", "note": "As the cell repeats, its added Y atoms form endless rows of sites under 4 Å apart.", "r²SCAN+rVV10": 31.4, "PBEsol": 35.5, "LDA": 33.4}], "agreement": {"margin": 0.9, "all methods": {"on_each_member's_sign": {"agree": 6, "disagree": 0}, "on_each_pair's_order": {"agree": 12, "disagree": 0, "too_close_to_tell": 3}}, "PBEsol against r²SCAN+rVV10": {"on_each_member's_sign": {"agree": 6, "disagree": 0}, "on_each_pair's_order": {"agree": 12, "disagree": 0, "too_close_to_tell": 3}, "mean_difference": 3.62, "mean_absolute_difference_as_percent_of_the_mean_size": 13.1, "mean_absolute_difference_in_changes_between_members_as_percent_of_their_mean_size": 38.8}, "LDA against r²SCAN+rVV10": {"on_each_member's_sign": {"agree": 6, "disagree": 0}, "on_each_pair's_order": {"agree": 12, "disagree": 0, "too_close_to_tell": 3}, "mean_difference": 1.45, "mean_absolute_difference_as_percent_of_the_mean_size": 5.2, "mean_absolute_difference_in_changes_between_members_as_percent_of_their_mean_size": 45.9}}}, {"quantity": "the gap, in eV", "methods_and_checks": ["DFT in VASP at 0 K, in small ordered cells, from structures that the learned potential PET-MAD proposed. Each functional has its own relaxations, but for the hybrids and any G₀W₀, which are on the r²SCAN+rVV10 structures. Of the checks against measurements that bear on such cells, HSE06 passed 1 and missed none, as the members' records say. A doped cell is one arrangement in one shape of cell, either of which can decide the sign of a change."], "members": [{"member": "Al", "note": "As the cell repeats, its added Al atoms form endless rows of sites under 4 Å apart.", "r²SCAN+rVV10": 3.83, "PBEsol": 3.35, "LDA": 3.44, "HSE06": 4.92, "dielectric-dependent hybrid": 5.51}, {"member": "Er", "note": "As the cell repeats, its added Er atoms form endless rows of sites under 4 Å apart.", "r²SCAN+rVV10": 3.07, "PBEsol": 2.79, "LDA": 2.76, "HSE06": 4.23, "dielectric-dependent hybrid": 4.79}, {"member": "Ga", "note": "As the cell repeats, its added Ga atoms form endless rows of sites under 4 Å apart. Its own record lists a doubt.", "r²SCAN+rVV10": 3.51, "PBEsol": 3.08, "LDA": 3.19, "HSE06": 4.64, "dielectric-dependent hybrid": 5.19}, {"member": "In", "note": "As the cell repeats, its added In atoms form endless rows of sites under 4 Å apart.", "r²SCAN+rVV10": 2.73, "PBEsol": 2.39, "LDA": 2.42, "HSE06": 3.74, "dielectric-dependent hybrid": 4.28}, {"member": "Sc", "note": "As the cell repeats, its added Sc atoms form endless rows of sites under 4 Å apart.", "r²SCAN+rVV10": 3.42, "PBEsol": 3.13, "LDA": 3.13, "HSE06": 4.55, "dielectric-dependent hybrid": 5.09}, {"member": "Y", "note": "As the cell repeats, its added Y atoms form endless rows of sites under 4 Å apart.", "r²SCAN+rVV10": 3.06, "PBEsol": 2.81, "LDA": 2.77, "HSE06": 4.21, "dielectric-dependent hybrid": 4.78}], "agreement": {"margin": 0.02, "all methods": {"on_each_member's_sign": {"agree": 6, "disagree": 0}, "on_each_pair's_order": {"agree": 13, "disagree": 1, "too_close_to_tell": 1}}, "PBEsol against r²SCAN+rVV10": {"on_each_member's_sign": {"agree": 6, "disagree": 0}, "on_each_pair's_order": {"agree": 13, "disagree": 1, "too_close_to_tell": 1}, "mean_difference": -0.345, "mean_absolute_difference_as_percent_of_the_mean_size": 10.6, "mean_absolute_difference_in_changes_between_members_as_percent_of_their_mean_size": 22.9}, "LDA against r²SCAN+rVV10": {"on_each_member's_sign": {"agree": 6, "disagree": 0}, "on_each_pair's_order": {"agree": 14, "disagree": 0, "too_close_to_tell": 1}, "mean_difference": -0.318, "mean_absolute_difference_as_percent_of_the_mean_size": 9.7, "mean_absolute_difference_in_changes_between_members_as_percent_of_their_mean_size": 8.2}, "HSE06 against r²SCAN+rVV10": {"on_each_member's_sign": {"agree": 6, "disagree": 0}, "on_each_pair's_order": {"agree": 14, "disagree": 0, "too_close_to_tell": 1}, "mean_difference": 1.11, "mean_absolute_difference_as_percent_of_the_mean_size": 34.0, "mean_absolute_difference_in_changes_between_members_as_percent_of_their_mean_size": 12.9}, "dielectric-dependent hybrid against r²SCAN+rVV10": {"on_each_member's_sign": {"agree": 6, "disagree": 0}, "on_each_pair's_order": {"agree": 14, "disagree": 0, "too_close_to_tell": 1}, "mean_difference": 1.67, "mean_absolute_difference_as_percent_of_the_mean_size": 51.1, "mean_absolute_difference_in_changes_between_members_as_percent_of_their_mean_size": 13.9}}}]}